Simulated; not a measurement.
{"formula": "MgTiO3", "space_group": "R3c", "property": "lattice thermal conductivity", "of": {"temperature_K": 600}, "method": {"name": "the phonons' Boltzmann equation with three-phonon, four-phonon and isotope scattering, and wave-like tunnelling between branches, on forces from r²SCAN", "program": "The DFT code, phono3py 4.13 and FourPhonon 1.3, with our own scripts for the force constants", "known_error": "In our test of r²SCAN near 300 K on 44 crystals that are bonded in three dimensions, it lay typically 13% above single crystals' measured values and 50% above polycrystals', and one in ten was off by a factor of 2."}, "notes": ["The crystal is taken as perfectly ordered, and any mixing of its elements on one kind of site, as in a solid solution, would usually lower the conductivity, and greatly if their masses differ widely.", "The conductivity is a mean over directions, for the perfect lattice as it is at 0 K, whether or not that survives to this temperature.", "The force constants were fitted to the forces in 142 randomly displaced supercells, with Born charges found by perturbation theory with r²SCAN.", "The strongest bonds set the cubic forces' share, which says little of a loosely held atom.", "The carriers' medians are weighted by the heat that each mode carries, and that of the free path needn't be the product of the other two. These medians follow whichever modes still carry the heat, so more scattering can raise them.", "Branches are counted from the lowest at each wavevector.", "The phonons' mesh has 1,089 wavevectors, and a listed mode's share of the heat is that of all its equivalent wavevectors together. The modes nearest Γ also stand for the longer waves that the mesh misses, so their shares, and those of the lowest frequencies, depend on the mesh.", "Tunnelling between branches is in the conductivity, and is left out of the shares of the heat and of the medians.", "The grains' walls are taken to scatter every phonon. The values by axis within one grain have the bulk crystal's tunnelling.", "Wavevectors q are in the reciprocal axes of the conventional cell.", "The remaining notes are on the crystal's structure and ground state.", "In a wide-gap oxide of Ti, V, Nb, Ta, Mo or W, the gap in r²SCAN is typically 0 to 15% below the measured edge of absorption, by our tests."], "caution": "The crystal's structure or ground state is in some doubt; see the notes after the results.", "values": {"conductivity_W_per_m_K": 6.1, "conductivity_by_axis_W_per_m_K": {"a": 6.2, "b": 6.2, "c": 5.8}, "isotopically_pure_conductivity_W_per_m_K": 6.1, "conductivity_in_100_nm_grains_W_per_m_K": 5.0, "conductivity_by_axis_within_one_100_nm_grain_W_per_m_K": {"a": 5.1, "b": 5.1, "c": 4.7}, "frequency_below_which_heat_is_carried_in_100_nm_grains_cm-1": {"50%": 136, "90%": 331}, "percent_of_heat_by_the_lowest_three_branches_in_100_nm_grains": 74, "lattice_thermal_diffusivity_mm2_per_s": 1.6, "isochoric_heat_capacity_MJ_per_m3_K": 3.73, "heat_carriers": {"median_free_path_nm": 12, "median_speed_km_per_s": 4.7, "median_lifetime_ps": 2.2, "percent_of_heat_capacity_that_carries_half_the_heat": 0.98}, "frequency_below_which_heat_is_carried_cm-1": {"50%": 119, "90%": 300}, "percent_of_heat_by_frequency_cm-1": {"0 to 50": 7, "50 to 100": 34, "100 to 150": 23, "150 to 200": 15, "200 to 250": 7, "250 to 300": 3, "300 to 350": 3, "350 to 400": 2, "over 400": 5}, "percent_of_heat_by_branch": {"1": 22, "2": 30, "3": 27, "4": 4, "5": 3, "6": 2, "7 to 30": 13}, "modes_that_carry_the_most_heat": [{"branch": 3, "at": "q = (1/11, 0, 0)", "equivalent_wavevectors": 6, "frequency_cm-1": 64, "speed_km_per_s": 9.1, "lifetime_ps": 11, "percent_of_heat": 6.5}, {"branch": 2, "at": "q = (1/11, 0, 1/3)", "equivalent_wavevectors": 6, "frequency_cm-1": 54, "speed_km_per_s": 5.1, "lifetime_ps": 19, "percent_of_heat": 3.6}, {"branch": 1, "at": "q = (1/11, 0, 0)", "equivalent_wavevectors": 6, "frequency_cm-1": 34, "speed_km_per_s": 5.1, "lifetime_ps": 18, "percent_of_heat": 3.2}, {"branch": 3, "at": "q = (0, 0, 1/3)", "equivalent_wavevectors": 2, "frequency_cm-1": 69, "speed_km_per_s": 8.5, "lifetime_ps": 14, "percent_of_heat": 3.1}, {"branch": 2, "at": "q = (1/11, 0, 0)", "equivalent_wavevectors": 6, "frequency_cm-1": 35, "speed_km_per_s": 5.1, "lifetime_ps": 15, "percent_of_heat": 2.7}, {"branch": 1, "at": "q = (0, 1/11, 1/3)", "equivalent_wavevectors": 6, "frequency_cm-1": 52, "speed_km_per_s": 5.0, "lifetime_ps": 13, "percent_of_heat": 2.3}, {"branch": 3, "at": "q = (1/11, 0, 1/3)", "equivalent_wavevectors": 6, "frequency_cm-1": 95, "speed_km_per_s": 8.7, "lifetime_ps": 3.8, "percent_of_heat": 2.0}, {"branch": 2, "at": "q = (1/11, 1/11, 1/3)", "equivalent_wavevectors": 12, "frequency_cm-1": 73, "speed_km_per_s": 4.9, "lifetime_ps": 7.5, "percent_of_heat": 2.0}], "heat_capacity_weighted_anharmonic_linewidth_percent_of_frequency": 3.2, "cubic_forces_at_classical_thermal_displacements_percent_of_harmonic": 21, "four_phonon_percent_of_heat_carrying_phonons_scattering": 8, "tunnelling_percent_of_conductivity": 14}, "structure": {"cell": {"a": 5.069, "c": 13.74}, "sites": [["Mg", "6a", 0, 0, 0], ["Ti", "6a", 0, 0, 0.2141], ["O", "18b", 0.0426, 0.3465, 0.2735]], "relaxed_in": "r²SCAN", "starting_structure": "a calculated one from the Materials Cloud three-dimensional crystals database, as copied in the data set Massive Atomic Diversity"}, "ground_state": {"method": "r²SCAN", "program": "dft", "energy_above_hull_meV_per_atom": 21, "magnetic_order": "none"}, "notes_on_the_results": {"notes": ["The conductivity would be 8% higher without four-phonon scattering, and unchanged in the relaxation-time approximation.", "Our own correction for the longest sound waves, which phono3py's mesh samples poorly, gives 10% of the conductivity.", "Tunnelling isn't calculated again for the mean values without four-phonon scattering, with one isotope of each element and in grains, but is held at 0.87 W/(m K).", "By the fitted force constants, the lowest optical mode at Γ is 251 cm⁻¹, with 70% of its kinetic energy on O and 25% on Ti; and the lowest mode of the waves that double the cell, at q = (0, 0, 3/2), is 163 cm⁻¹, moving the atoms mostly perpendicular to c, with 42% of its kinetic energy on Ti, 36% on O and 22% on Mg.", "A separate calculation of its harmonic spectrum, by frozen waves, found no imaginary mode at its own wavevectors.", "The remaining notes are on the crystal's structure and ground state.", "The crystal lies 21 meV per atom above another structure of this formula, a measured one (COD 9003758) in space group R-3."]}, "run_times": {"this_property": ["Drawing of randomly displaced supercells: 2 s on 4 vCPUs (AMD EPYC).", "r²SCAN single point, 124 runs: from 8 s (30 atoms, 9 k-points) to 42 s (50 atoms, 9 k-points) on 4 vCPUs, summing to 38 min.", "r²SCAN single point, 22 runs (50 atoms, 12 k-points): 5 to 14 s each on 16 vCPUs (AMD EPYC), summing to 3.5 min.", "r²SCAN DFPT permittivity and Born charges with their ground state (10 atoms, 108 k-points, further k-points of its own for the field's response): 13 s on 4 vCPUs (AMD EPYC).", "phono3py and FourPhonon, phonon Boltzmann transport with three-phonon scattering and randomly sampled four-phonon processes, after a fit of force constants to given forces (10 atoms, 1,089 three-phonon q-points): 4.1 min on 16 vCPUs (Intel Xeon).", "Together these used 4.5 vCPU-hours."]}}